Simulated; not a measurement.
{"formula": "MgPd2In", "space_group": "Cmcm", "property": "plasma frequency and Fermi velocity", "method": {"name": "r²SCAN", "program": "The DFT code and BoltzTraP2 26.3.1", "known_error": "In our tests on 28 metals, its plasma frequencies missed the measured ones by 13% in the median and were mostly too high, most of all in the magnets Fe and FeSn, at 1.7 and 2.6 times the measured."}, "notes": ["BoltzTraP2 interpolated the bands from 1744 irreducible k-points. The sums over the Fermi surface are at 300 K, without spin–orbit coupling. The plasma frequency is Drude's, unscreened. All electrons are taken to have one mean free path λ, which isn't calculated. Correlations that make electrons heavier are left out."], "values": {"plasma_frequency_eV": 6.92, "rms_fermi_velocity_1e5_m_per_s": 9.45, "resistivity_times_mean_free_path_1e-16_ohm_m2": 10.1, "lowest_plasma_frequency_eV": 6.79, "highest_plasma_frequency_eV": 7.16, "resistivity_times_mean_free_path_along_best_axis_1e-16_ohm_m2": 9.3, "resistivity_times_mean_free_path_along_worst_axis_1e-16_ohm_m2": 10.7}, "structure": {"cell": {"a": 6.324, "b": 9.149, "c": 4.594}, "sites": [["Mg", "4c", 0, 0.1263, 0.25], ["Pd", "8g", 0.2488, 0.8806, 0.25], ["In", "4c", 0, 0.6322, 0.25]], "relaxed_in": "r²SCAN", "starting_structure": "a calculated one from the Alexandria database"}, "ground_state": {"method": "r²SCAN", "program": "dft", "energy_above_hull_meV_per_atom": 13, "magnetic_order": "none"}, "notes_on_the_results": {"notes": ["The plasma frequency is 7.16 eV along c, 6.81 along b and 6.79 along a, with a root mean square of 6.92. On their own k-mesh, these sums have 0.34 states per eV and atom at the Fermi level.", "The resistivity times λ is 9.30 × 10⁻¹⁶ Ω m² along c, 10.3 along a and 10.7 along b, with a harmonic mean of 10.1.", "The remaining notes are on the crystal's structure and ground state.", "The crystal lies 13 meV per atom above another structure of this formula, one from the Materials Project in space group Fm-3m."]}, "run_times": {"this_property": ["r²SCAN single point with band energies (8 atoms, 360 k-points, bands at 106 k-points): 20 s on 4 vCPUs (Intel Xeon).", "r²SCAN single point with band energies, 7 runs (8 atoms, 360 k-points): from 10 s to 21 s (both of those: bands at 320 k-points) on 16 vCPUs, summing to 2.0 min.", "BoltzTraP2, band interpolation and Boltzmann transport, 4 runs (8 atoms, 5 bands): from 13 s (106 irreducible k-points) to 25 s (1,744 irreducible k-points) on 4 vCPUs (AMD EPYC), summing to 67 s.", "Together these used 37 vCPU-minutes."]}}